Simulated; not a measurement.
{"formula": "PbSe", "space_group": "Fm-3m", "property": "a dopant's or impurity's charge states, levels and formation energy", "of": {"defect": "K on Pb's site"}, "series": ["Guests on Pb's site in PbSe (Fm-3m)", "K on Pb's site in different crystals"], "results": {"r²SCAN+rVV10": {"method": {"name": "r²SCAN+rVV10 supercell at one k-point, searched from several starting structures in PBEsol, corrected for its size, and set against HSE06's band edges, with the energies of the states that are stable or nearly so from a larger supercell of 128 atoms at four k-points", "program": "VASP 6.6.1 for the supercells and the alignment of the band edges, and our DFT code for the host's permittivities, gap in HSE06 and competing phases, with our own scripts for the search, the relaxations and the size correction", "known_error": "As it's run here, 23 levels of single acceptors were 0.20 eV from measured ones on average, or 48% of their mean depth, and mostly too deep. It gave no value for 1 more, which may be the harder ones. For impurities of all sorts it missed our pass mark in Ge, since it lacked over a fifth of the levels and it often mistook the change from one guest to another: 29 levels were 24% of the gap off on average, and mostly too high. The tests of the method as it's run here weren't blind: the calculation, and our rules for which values count, were refined after results on those cases had been seen, though nothing was fitted to them. With earlier builds and no larger supercell, a blind test missed our pass mark on 15 acceptors, whose depths were 0.20 eV from measured ones on average (75% of the mean depth), and mostly too large. Formation energies were checked only for 8 interstitial 3d metals in Si, and were 0.43 eV (16%) from measured ones on average, and mostly too low.", "formation_energies": "They are VASP's, all lowered by 0.01 eV, which is our DFT code's difference from it on single points at a charge of −1, each with its own elements. That is because VASP's PAW files here are lighter."}, "values": {"host_band_gap_in_HSE06_eV": 0.72, "stable_charges": [0, -1], "transition_levels": [{"charges": "0/-1", "rests_on": "a hydrogen-like model with r²SCAN's band mass", "above_valence_band_eV": 0.0, "below_conduction_band_eV": 0.72, "kind": "shallow acceptor"}], "formation_energy_with_fermi_level_at_valence_band_top_eV": {"0": -0.04, "-1": -0.03}, "formation_energy_with_fermi_level_in_mid_gap_eV": -0.39, "growth_for_these_energies": {"favours_the_defect": "most", "chemical_potentials_from_elements_at_0_K_eV": {"K": -1.97, "Pb": -1.05}, "in_equilibrium_with": ["solid K₂Se₃ from the Materials Project", "solid K₂Pb₂Se₃ from our own calculations"]}}, "bader_charges": {"method": "Bader's partition of r²SCAN+rVV10's density in our DFT code, on VASP's structures and spins, in units of e. They are usually much smaller than formal charges.", "by_the_cell's_charge": {"−1": {"guest": 0.77, "atom_that_it_replaces": 0.96, "nearest_neighbours": [{"element": "Se", "count": 6, "mean_charge": -0.99, "in_the_perfect_crystal": -0.96}]}}}, "second_code": {"method": "Our DFT code repeated the stable states in r²SCAN+rVV10 as single points on VASP's structures and spins, with its own PAW files and its own energies of the elements. It then searched each for a lower electronic state, with the spin free and the atoms held. The structures, the band edges, any change in a larger supercell and any hydrogen-like estimate are taken from the first calculation, so those aren't checked.", "formation_energy_from_the_elements_in_mid_gap": {"VASP_eV": -1.3, "dft_eV": -1.31, "difference_as_percent": -1.0}, "search_by_charge": {"−1": "It found no state more than 0.05 eV lower."}}}, "HSE06": {"method": {"name": "HSE06 supercell at one k-point, with the atoms relaxed from where r²SCAN+rVV10 left them after a search in PBEsol, and corrected for its size, with r²SCAN+rVV10's changes of energy in a larger supercell of 128 atoms at four k-points", "program": "Our DFT code, after the semilocal runs in VASP 6.6.1, with our own scripts for the search, the relaxations and the size correction", "known_error": "As it's run here, 22 levels of single acceptors were 0.12 eV from measured ones on average, or 29% of their mean depth. It gave no value for 2 more, which may be the harder ones. For impurities of all sorts it missed our pass mark in Ge, since it lacked over a fifth of the levels and it often mistook the change from one guest to another: 30 levels were 24% of the gap off on average, and mostly too high. The tests of the method as it's run here weren't blind: the calculation, and our rules for which values count, were refined after results on those cases had been seen, though nothing was fitted to them."}, "values": {"host_band_gap_eV": 0.72, "stable_charges": [0, -1], "transition_levels": [{"charges": "0/-1", "rests_on": "a hydrogen-like model with r²SCAN's band mass", "above_valence_band_eV": 0.0, "below_conduction_band_eV": 0.72, "kind": "shallow acceptor"}]}}, "DD-RSH-CAM": {"method": {"name": "DD-RSH-CAM supercell at one k-point, with the atoms relaxed from where r²SCAN+rVV10 left them after a search in PBEsol, and corrected for its size, with r²SCAN+rVV10's changes of energy in a larger supercell of 128 atoms at four k-points", "program": "Our DFT code, after the semilocal runs in VASP 6.6.1, with our own scripts for the search, the relaxations and the size correction", "known_error": "As it's run here, 20 levels of single acceptors were 0.53 eV from measured ones on average, or 122% of their mean depth, and mostly too deep. We count that as a miss. It gave no value for 4 more, which may be the harder ones. For impurities of all sorts it missed our pass mark in Ge, since it lacked over a fifth of the levels and it often mistook the change from one guest to another: 30 levels were 23% of the gap off on average, and mostly too high. The tests of the method as it's run here weren't blind: the calculation, and our rules for which values count, were refined after results on those cases had been seen, though nothing was fitted to them."}, "values": {"host_band_gap_eV": 0.54, "stable_charges": [0, -1], "transition_levels": [{"charges": "0/-1", "rests_on": "a hydrogen-like model with r²SCAN's band mass", "above_valence_band_eV": 0.0, "below_conduction_band_eV": 0.54, "kind": "shallow acceptor"}]}}}, "agreement": "The functionals r²SCAN+rVV10, HSE06 and DD-RSH-CAM agree that this defect can turn negative (an acceptor level), and that it is stable at a charge of 0 and −1. A level counts here however deep it is, and needn't dope the crystal. The one level that can be compared is (0/−1): r²SCAN+rVV10, HSE06 and DD-RSH-CAM make it shallow by the same hydrogen-like model, and differ by under 1% of the gap. These results aren't independent: the hybrids start from r²SCAN+rVV10's structures and spins, or from each other's, and try no other charge, and r²SCAN+rVV10 takes HSE06's band edges.", "formation_energy_from_the_elements_in_mid_gap": {"about": "The guest comes from its element at 0 K, and any atom that it replaces returns to its own, so no compound limits their chemical potentials. The Fermi level is in the middle of HSE06's gap, and each method has its own lowest charge there. The elements have r²SCAN's structures and magnetic orders in each method, but for weak moments and moves worth under 0.05 eV, and any change that r²SCAN found in a larger supercell is added in each. Unless it's noted otherwise, the r²SCAN and rev-vdW-DF2 values are VASP's, shifted by our DFT code's difference from it on single points in r²SCAN. The HSE06 value comes from the same code and supercells as its levels, with no dispersion forces. The rev-vdW-DF2 value comes from single points in VASP on r²SCAN's structures and spins, at each charge within 0.5 eV of the lowest in r²SCAN. HSE06's and rev-vdW-DF2's formation energies haven't been checked against measurements.", "r²SCAN+rVV10": {"program": "VASP, shifted towards our DFT code", "charge": -1, "energy_eV": -1.31}, "HSE06": {"program": "our DFT code", "charge": -1, "energy_eV": -1.16, "by_charge_with_fermi_level_at_valence_band_top_eV": {"−1": -0.8}}, "rev-vdW-DF2": {"program": "VASP, shifted towards our DFT code", "charge": -1, "energy_eV": -1.21}, "agreement": {"on_the_sign": "they agree", "spread_eV": 0.15, "spread_as_percent_of_the_mean_size": 12}}, "explaining_quantities": {"about": "These are for the first supercell, and the charges that came out stable, except those whose energy is only an estimate. Each functional relaxes from the last one's structure, and stops once it's predicted to gain under 8 meV more (16 in r²SCAN, after its first step), so distances may be a few hundredths of an Å off its own minimum, or still the last one's. One k-point can split bonds that should be equal, by as much as 6% for a soft centre in a narrow gap, and so a splitting of that size doesn't show a real distortion. A guest's move off its site may be false too. Orbitals are Kohn–Sham ones at the supercell's one k-point, which misses the band edges, and count from that functional's own valence-band top with no correction for the cell's charge, so they aren't transition levels. The nearest atoms needn't all be bonded.", "host_band_edges_on_r²SCAN+rVV10's_structure_with_the_mean_potentials_aligned": {"r²SCAN+rVV10": {"valence_band_top_eV": 0.0, "conduction_band_bottom_eV": 0.57}, "HSE06": {"valence_band_top_eV": -0.12, "conduction_band_bottom_eV": 0.6}}, "host_static_permittivity_in_r²SCAN_principal_values": [215.4, 215.4, 215.4], "r²SCAN+rVV10": {"moments_and_shares": "within VASP's atomic spheres", "nearest_atoms_of_the_replaced_atom_Å": {"Se": [3.07, 3.07, 3.07, 3.07, 3.07, 3.07]}, "by_charge": {"-1": {"nearest_atoms_Å": {"Se": [3.15, 3.15, 3.15, 3.15, 3.16, 3.16]}, "guest_off_its_site_Å": 0.0, "largest_move_of_a_host_atom_Å": 0.09, "the_cell's_moment_μB": 0, "highest_filled_orbital": {"eV": -0.31, "percent_on_the_guest": 0}, "lowest_empty_orbital": {"eV": 0.93, "percent_on_the_guest": 0}}}}, "HSE06": {"moments_and_shares": "Hirshfeld's and Voronoi's, in our DFT code", "nearest_atoms_of_the_replaced_atom_Å": {"Se": [3.07, 3.07, 3.07, 3.07, 3.07, 3.07]}, "by_charge": {"-1": {"nearest_atoms_Å": {"Se": [3.18, 3.18, 3.18, 3.18, 3.19, 3.19]}, "guest_off_its_site_Å": 0.0, "largest_move_of_a_host_atom_Å": 0.12, "the_cell's_moment_μB": 0, "highest_filled_orbital": {"eV": -0.36, "percent_on_the_guest": 0}, "lowest_empty_orbital": {"eV": 1.11, "percent_on_the_guest": 0}}}}, "DD-RSH-CAM": {"moments_and_shares": "Hirshfeld's and Voronoi's, in our DFT code", "nearest_atoms_of_the_replaced_atom_Å": {"Se": [3.07, 3.07, 3.07, 3.07, 3.07, 3.07]}, "by_charge": {"-1": {"nearest_atoms_Å": {"Se": [3.17, 3.17, 3.17, 3.17, 3.19, 3.19]}, "guest_off_its_site_Å": 0.0, "largest_move_of_a_host_atom_Å": 0.12, "the_cell's_moment_μB": 0, "highest_filled_orbital": {"eV": -0.38, "percent_on_the_guest": 0}, "lowest_empty_orbital": {"eV": 0.93, "percent_on_the_guest": 0}}}}}, "structure": {"host": {"relaxed_in": "r²SCAN+rVV10", "relaxed_by": "our DFT code", "cell": {"a": 6.141}, "sites": [["Pb", "4a", 0, 0, 0], ["Se", "4b", 0.5, 0.5, 0.5]], "starting_structure": "a measured one from the Crystallography Open Database"}, "defect_in_r²SCAN+rVV10": {"supercell_vectors_Å": [[9.211, 0.0, -9.211], [0.0, 9.211, -9.211], [9.211, 9.211, 0.0]], "the_16_nearest_atoms_from_the_guest_by_charge_Å": {"-1": [["Se", -0.02, 0.0, 3.15], ["Se", 3.15, 0.0, -0.01], ["Se", 0.01, 0.0, -3.15], ["Se", -3.15, 0.0, 0.02], ["Se", 0.0, -3.16, 0.0], ["Se", 0.0, 3.16, 0.0], ["Pb", -0.01, -3.06, 3.04], ["Pb", 3.05, 0.0, -3.05], ["Pb", -0.01, 3.06, 3.05], ["Pb", -3.05, -3.06, 0.01], ["Pb", 3.05, -3.06, 0.0], ["Pb", 3.05, 0.0, 3.06], ["Pb", -3.05, 3.06, 0.01], ["Pb", 3.05, 3.06, 0.0], ["Pb", 0.0, 3.06, -3.06], ["Pb", -3.06, 0.0, -3.05]]}}}, "notes": {"on all the methods": ["Charges from +1 to −1 were calculated, in a supercell of 54 atoms whose images lie 13.0 Å apart. There, at one mean-value k-point, away from Γ, VASP relaxed 14 defect structures with PBEsol, and then, with r²SCAN+rVV10, the best at each charge that the defect held. A relaxation stops, often at its first step in the second functional, once it is predicted to gain under 4 meV more in the first or 8 meV in the second (16 after its first step), and that gain is counted. One that runs out of steps may have up to 50 meV left. The size correction (after Kumagai and Oba) uses a static permittivity of over 200. Of the structures in PBEsol, 4 began from random distortions, at a charge of −1. Where PBEsol left other forms near the best there, the lowest few were relaxed in r²SCAN+rVV10 too. That stage found no clearly lower state that is counted.", "Only the nearest neighbours are listed, so longer bonds may be left out.", "Every value leaves out spin–orbit coupling, which in r²SCAN+rVV10 narrows the host's gap by 0.54 eV (95%).", "The host was relaxed with its symmetry kept. On a coarser k-mesh that both codes took, VASP's gap with the supercell's PAW files differs from our DFT code's in HSE06 by +0.020 eV (+2.7%), and in DD-RSH-CAM by +0.061 eV (+11.4%). The conduction-band bottom is set by our DFT code's gap, so depths below it from VASP's cells would change by as much against VASP's own.", "DD-RSH-CAM's share of exact exchange comes from the electronic permittivity in r²SCAN, and wasn't made self-consistent. Fitted to the screening in the random-phase approximation on r²SCAN's bands, its inverse range is 1.19 Å⁻¹.", "Spin–orbit coupling closes the host's gap in r²SCAN, or nearly does, and may invert its bands, so that gap's change may understate how far the edges move.", "The search can still miss a lower structure. In 91 settled defects of a random sample, twelve further random starting structures at each charge that they held lowered the least energy at some Fermi level by over 0.1 eV in 11, in r²SCAN's first supercell. The median of those falls was 0.4 eV (17% of the gap), and the largest 1.9 eV. Counting unstable charges too, 27 of 424 states fell by over 0.1 eV. This record's values include no such further random structures.", "To scale any error here, 0.1 eV is 14% of this crystal's gap in HSE06. The tests and other runs of ours that the methods' notes cite mostly used earlier builds of the programs."], "on r²SCAN+rVV10": ["Aligned by the mean electrostatic potential, HSE06's valence-band top lies 0.12 eV below r²SCAN+rVV10's, and its conduction-band bottom 0.03 eV above r²SCAN+rVV10's, whose gap is 0.57 eV with the supercell's settings. Unless it is said below, a deep level stays put while those edges move, so its depth changes by that edge's shift.", "With r²SCAN+rVV10, VASP also relaxed the states that are stable or nearly so in a larger supercell, of 128 atoms whose images lie 17.4 Å apart, and corrected them likewise. That changed their energies by +0.11 eV at −1. In that cell they and the perfect crystal were last relaxed with four k-points in place of one, which by itself changed their energies by up to 0.02 eV. The results include those changes, while the structures are the first cell's. Any other charge takes the change of the nearest one that was repeated. Counting from the valence-band top, the first cell alone gave (0/−1) shallow, under 0.01 eV from the valence-band top by a hydrogen-like model. A still larger cell might move the formation energy by up to as much again, either way.", "The level (0/−1) is shallow: no deeper state of its hole was found by a search that began in PBEsol, and a hydrogen-like model with a calculated band mass of 0.15 free-electron masses binds it by under 0.01 eV.", "At a charge of −1, it has 6 Se at 3.15 Å, where Pb had 6 Se at 3.07 Å.", "With the Fermi level at the valence-band top, the formation energy is 1.67 eV at a charge of +1. By these runs that charge is never stable, and in a larger cell the defect may not keep it.", "When neutral it costs about nothing, so it mixes freely with the host.", "The chemical potentials rest on energies at 0 K in r²SCAN+rVV10, by our DFT code, of the elements, the host and any competing phases, each relaxed within its symmetry and searched for lower magnetic states in small cells. Those phases were picked from lists of known and predicted crystals by earlier calculations and learned potentials' estimates, so one may have been missed. Unmeasured cells that seem to be only the host with a little of the guest weren't counted.", "The potentials depend on a compound of which our lists have no measured structure. If it isn't really so stable, the defect would usually cost less."], "on HSE06": ["Our DFT code then relaxed the perfect cell and three of the defect's structures in HSE06, on the same lattice but without dispersion forces. The perfect cell's atoms hardly moved. The valence-band top is the perfect cell's highest level, moved by HSE06's step from its k-point to the true top, and the gap of 0.7 eV is HSE06's by our DFT code.", "At each structure's end our DFT code searched for a lower electronic state, with the net spin free. The atoms were held in that search, so it can miss a state that is lower only once they have moved. For the states that count it found none more than 0.03 eV lower.", "With r²SCAN+rVV10, VASP also relaxed the states that are stable or nearly so in a larger supercell, of 128 atoms whose images lie 17.4 Å apart, and corrected them likewise. That changed their energies by +0.11 eV at −1. In that cell they and the perfect crystal were last relaxed with four k-points in place of one, which by itself changed their energies by up to 0.02 eV. HSE06 wasn't run in that cell, and its energies at those charges are given the same changes. Any other charge takes the change of the nearest one that was repeated.", "As the Fermi level rises through the gap, the defect's charge goes from 0 to −1. (0/−1) is shallow: no deeper state of its hole was found, and a hydrogen-like model with a calculated band mass of 0.15 free-electron masses binds it by under 0.01 eV. No positive state was found to be stable in the gap.", "Counting from the valence-band top, the study from r²SCAN+rVV10's energies, in the same gap, has (0/−1) shallow, under 0.01 eV from the valence-band top by a hydrogen-like model.", "At a charge of −1, it has 6 Se at 3.18 Å, where Pb had 6 Se at 3.07 Å.", "In HSE06 some of the charge is in a band at a charge of 0, so that state is left out.", "The defect's own relaxation in HSE06 gained 0.04 eV at +1 and 0.01 eV at −1.", "These further numbers aren't settled. A state at a charge of 0 isn't counted, since some of the charge is in a band. If it is counted, then by HSE06's own states, at +1, 0 and −1, (0/−1) lies 0.25 eV inside the valence band. The energy of so spread a hole depends on the cell. At its one k-point, the perfect crystal's highest filled level lies 0.39 eV below the valence-band top, and the hole gains up to 0.08 eV by exchange with itself.", "A shallow level's depth isn't the hybrid's own, since the model takes the mass and permittivity that the study in r²SCAN used."], "on DD-RSH-CAM": ["Our DFT code then relaxed the perfect cell and three of the defect's structures in DD-RSH-CAM, on the same lattice but without dispersion forces. The perfect cell's atoms hardly moved. The valence-band top is the perfect cell's highest level, moved by DD-RSH-CAM's step from its k-point to the true top, and the gap of 0.5 eV is DD-RSH-CAM's by our DFT code. DD-RSH-CAM's share of exact exchange falls from 100% at short range to 6% at long range, which is the inverse of the crystal's electronic permittivity, and is half way between at 0.4 Å.", "At each structure's end our DFT code searched for a lower electronic state, with the net spin free. The atoms were held in that search, so it can miss a state that is lower only once they have moved. For the states that count it found none more than 0.03 eV lower.", "With r²SCAN+rVV10, VASP also relaxed the states that are stable or nearly so in a larger supercell, of 128 atoms whose images lie 17.4 Å apart, and corrected them likewise. That changed their energies by +0.11 eV at −1. In that cell they and the perfect crystal were last relaxed with four k-points in place of one, which by itself changed their energies by up to 0.02 eV. DD-RSH-CAM wasn't run in that cell, and its energies at those charges are given the same changes. Any other charge takes the change of the nearest one that was repeated.", "As the Fermi level rises through the gap, the defect's charge goes from 0 to −1. (0/−1) is shallow: no deeper state of its hole was found, and a hydrogen-like model with a calculated band mass of 0.15 free-electron masses binds it by under 0.01 eV. No positive state was found to be stable in the gap.", "Counting from the valence-band top, the study from r²SCAN+rVV10's energies, in HSE06's gap of 0.7 eV, has (0/−1) shallow, under 0.01 eV from the valence-band top by a hydrogen-like model.", "At a charge of −1, it has 6 Se at 3.18 Å, where Pb had 6 Se at 3.07 Å.", "In DD-RSH-CAM some of the charge is in a band at a charge of 0, so that state is left out.", "The defect's own relaxation in DD-RSH-CAM gained 0.02 eV at +1 and 0.01 eV at −1.", "These further numbers aren't settled. A state at a charge of 0 isn't counted, since some of the charge is in a band. If it is counted, then by DD-RSH-CAM's own states, at +1, 0 and −1, (0/−1) lies 0.26 eV inside the valence band. The energy of so spread a hole depends on the cell. At its one k-point, the perfect crystal's highest filled level lies 0.41 eV below the valence-band top, and the hole gains up to 0.10 eV by exchange with itself.", "A shallow level's depth isn't the hybrid's own, since the model takes the mass and permittivity that the study in r²SCAN used."]}, "run_times": ["HSE06 single point, with a search for lower states, in our DFT code (54 atoms): 208 s on 8 vCPUs (AMD EPYC).", "HSE06 relaxation, with a search for lower states, in our DFT code, 4 runs (54 atoms): 107 to 1,601 s each on 8 vCPUs (AMD EPYC, Intel Xeon).", "HSE06 band edges of the host in our DFT code (2 atoms): 6 s on 16 vCPUs (AMD EPYC).", "DD-RSH-CAM single point, with a search for lower states, in our DFT code (54 atoms): 393 s on 8 vCPUs (AMD EPYC).", "DD-RSH-CAM relaxation, with a search for lower states, in our DFT code, 4 runs (54 atoms): 129 to 1,114 s each on 8 vCPUs (AMD EPYC, Intel Xeon).", "DD-RSH-CAM band edges of the host in our DFT code (2 atoms): 6 s on 16 vCPUs (AMD EPYC).", "HSE06 single point of a reference in our DFT code, 2 runs (1 atoms): 9 to 15 s each on 8 vCPUs (AMD EPYC).", "r²SCAN+rVV10 single point, with a search for lower states, in our DFT code, 2 runs (54 atoms): 60 to 119 s each on 8 vCPUs (AMD EPYC, Intel Xeon).", "r²SCAN+rVV10 single point of a reference in our DFT code, 2 runs (1 atoms): 4 to 5 s each on 8 vCPUs (AMD EPYC)."]}